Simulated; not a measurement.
{"formula": "Ca2IrAgC", "space_group": "P4/mmm", "property": "relaxed structure and formation energy", "method": {"name": "r²SCAN", "program": "dft", "known_error": "On alloys and other crystals with few anions or none in our tests, it missed measured formation enthalpies by 0.05 eV per atom and volumes by 1.5% on average. Its competing phases and elements may have used any of our builds. Put on one zero, their energies agreed within 0.13 meV per atom in nine of ten, but about one magnetic run in fifty ended in another state."}, "notes": ["A learned potential took the relaxation's first steps, and DFT finished it. No distortion of lower symmetry was looked for, except any that an order of spins or orbitals brings, so the crystal may be unstable against one.", "The values with spin–orbit coupling rest on a further run, with no atom moved. All the others leave it out.", "The hull is built from a list of measured and predicted phases of these elements, in the same method. Most of those were relaxed by a learned potential and then loosely by DFT, which in a few left the potential's cell as it was.", "In our tests the cohesive energies of 22 transition metals missed by 0.4 eV per atom on average, and a compound carries its elements' errors in proportion.", "The states at the Fermi level are averaged over about 0.1 eV.", "Our list of phases has no other structure of this formula, so none was compared."], "values": {"formation_energy_eV_per_atom": -0.347, "energy_above_hull_meV_per_atom": 24, "cohesive_energy_eV_per_atom": 4.7, "band_gap_eV": 0.0, "states_at_fermi_level_per_eV_per_atom": 0.32, "unenhanced_sommerfeld_coefficient_mJ_per_K2_per_mol_of_atoms": 0.75, "density_g_per_cm3": 6.46, "volume_Å3_per_atom": 20.18, "magnetic_order": "none", "formation_energy_with_spin_orbit_eV_per_atom": -0.343, "band_gap_with_spin_orbit_eV": 0.0, "states_at_fermi_level_with_spin_orbit_per_eV_per_atom": 0.35, "dimensions_of_bonding": 3, "is_polar": false, "nearest_neighbours_Å": {"Ir–C": 1.91, "Ca–C": 2.57, "Ca–Ag": 3.2}, "neighbours": {"Ca": "2 C at 2.57 Å (180° apart), 4 Ir at 3.20 Å and 4 Ag at 3.20 Å", "Ir": "2 C at 1.91 Å (180° apart), 8 Ca at 3.20 Å and 4 Ag at 3.63 Å", "Ag": "8 Ca at 3.20 Å and 4 Ir at 3.63 Å", "C": "2 Ir at 1.91 Å (180° apart) and 4 Ca at 2.57 Å [CIr₂Ca₄ octahedron]"}, "shortest_distances_of_other_pairs_Å": {"Ca–Ca": 3.63, "Ir–Ir": 3.82, "Ag–Ag": 3.82}, "lowest_mixture_of_other_formulas": [{"formula": "Ca2IrC2", "space_group": "P-3m1", "share_of_atoms": 0.5, "formation_energy_eV_per_atom": -0.371, "structure_is_by_analogy": true}, {"formula": "CaAg", "space_group": "Cmcm", "share_of_atoms": 0.2, "formation_energy_eV_per_atom": -0.306, "structure_is_from": "the Materials Project"}, {"formula": "CaAg2", "space_group": "Imma", "share_of_atoms": 0.15, "formation_energy_eV_per_atom": -0.28, "structure_is_from": "the Materials Project"}, {"formula": "CaIr2", "space_group": "P6_3/mmc", "share_of_atoms": 0.15, "formation_energy_eV_per_atom": -0.545, "structure_is_by_analogy": true}], "energy_above_that_mixture_meV_per_atom": 24}, "structure": {"cell": {"a": 5.138, "c": 3.822}, "sites": [["Ca", "2e", 0, 0.5, 0.5], ["Ir", "1a", 0, 0, 0], ["Ag", "1c", 0.5, 0.5, 0], ["C", "1b", 0, 0, 0.5]], "relaxed_in": "r²SCAN", "before_relaxation": {"source": "a calculated one from the Alexandria database", "space_group": "P4/mmm", "cell": {"a": 5.17, "c": 3.857}, "sites": [["Ca", "2e", 0, 0.5, 0.5], ["Ir", "1a", 0, 0, 0], ["Ag", "1c", 0.5, 0.5, 0], ["C", "1b", 0, 0, 0.5]]}}, "notes_on_the_results": {"notes": ["The formation energy is relative to fcc Ca, fcc Ir, fcc Ag and graphite.", "No lower state came from starting with parallel spins."]}, "run_times": {"relaxation_and_ground_state": ["The learned potential PET-MAD, first guess at the structure, which DFT may not use (5 atoms): 10 s on 4 vCPUs (AMD EPYC).", "r²SCAN single point, 5 runs (5 atoms): from 7 s (300 k-points, light settings) to 11 s (882 k-points) on 4 vCPUs (AMD EPYC), summing to 46 s.", "r²SCAN relaxation (5 atoms, 350 k-points, 4 steps): 12 s on 4 vCPUs (AMD EPYC).", "r²SCAN single point with band energies (5 atoms, 432 k-points, bands at 213 k-points): 17 s on 4 vCPUs (AMD EPYC).", "r²SCAN single point with density of states (5 atoms, 250 k-points, 2,000-point k-mesh for the density of states): 14 s on 4 vCPUs (AMD EPYC).", "r²SCAN+SOC single point with density of states (5 atoms, 250 k-points, 2,000-point k-mesh for the density of states): 16 s on 16 vCPUs (AMD EPYC).", "Together these used 11 vCPU-minutes."]}}